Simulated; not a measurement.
{"formula": "GdScO3", "space_group": "Pnma", "property": "relaxed structure and ground state", "method": {"name": "B3LYP", "program": "dft", "in_general": "The crystal is relaxed with density functional theory in a plane-wave PAW code, using B3LYP, a hybrid functional that was fitted to molecules, with a fifth of exact exchange, with spin. DFT starts from a learned potential's guess (PET-MAD or PET-OMat) where that lies near the starting structure, and from the starting structure too where the guess goes far. A few collinear magnetic orders are tried wherever a moment survives, and the relaxation keeps the starting symmetry unless such an order lowers it. All this is at 0 K, for perfectly ordered crystals, without zero-point energy, spin–orbit coupling, a Hubbard U or long-range dispersion forces. Here r²SCAN relaxes each crystal first and searches its magnetic orders. B3LYP then relaxes it again on a coarser k-mesh, and its energy is corrected to the usual mesh by the change that r²SCAN shows between the two. In HSE06, where we tested it, that leaves an error of about 2 meV per atom in an insulator, and up to 20 in a metal. Where both functionals give a crystal no moments and a gap of over 0.15 eV, and r²SCAN shows that the coarser mesh displaces its structure, that is corrected in the same way."}, "values": {"volume_Å3_per_atom": 12.81, "density_g_per_cm3": 6.49, "formation_energy_eV_per_atom": -3.833, "band_gap_eV": 6.34, "least_direct_gap_eV": 6.34, "magnetic_order": "antiferromagnetic", "net_spin_moment_μB_per_formula_unit": 0.0, "largest_atomic_spin_moment_μB": 6.85}, "structure": {"cell": {"a": 5.783, "b": 8.024, "c": 5.523}, "sites": [["Gd", "4c", 0.059, 0.25, 0.4824], ["Sc", "4a", 0, 0, 0], ["O", "4c", 0.4485, 0.25, 0.622], ["O", "8d", 0.1961, 0.5641, 0.6942]], "relaxed_in": "B3LYP", "starting_structure": "a measured one from the Crystallography Open Database", "before_relaxation": {"space_group": "Pnma", "cell": {"a": 5.742, "b": 7.926, "c": 5.482}, "sites": [["Gd", "4c", 0.0594, 0.25, 0.4839], ["Sc", "4a", 0, 0, 0], ["O", "4c", 0.4494, 0.25, 0.6201], ["O", "8d", 0.1956, 0.5623, 0.6927]]}}, "measured": ["Measured at an unlisted temperature: a = 5.742 Å, b = 7.926 Å and c = 5.482 Å (Zhurnal Neorganicheskoi Khimii 32, 2087, 1987; COD 1539552). The relaxed volume is 2.7% larger. In the measured cell, the relaxed fractional coordinates put every atom within 0.02 Å of its measured place."], "notes_on_the_results": {"notes": ["Relaxed GdScO₃: space group Pnma, 20 atoms in the primitive cell, 12.81 Å³ per atom, 6.49 g/cm³", "Neighbours: Gd has 8 O at 2.28 to 2.89 Å [1 more O at 3.40 Å]. Sc has 6 O (2 at 2.10, 2 at 2.12 and 2 at 2.14 Å) [ScO₆ octahedron]. O1 has 2 Sc at 2.14 Å and 2 Gd at 2.28 and 2.38 Å. O2 has 2 Sc at 2.10 and 2.12 Å and 3 Gd (1 at 2.31, 1 at 2.60 and 1 at 2.89 Å). The shortest Gd–Sc distance is 3.25 Å, Gd–Gd 3.87 Å and Sc–Sc 4.00 Å.", "Formation energy: −3.833 eV per atom, from ferromagnetic hcp Gd (space group P6_3/mmc), hcp Sc (space group P6_3/mmc, ferromagnetic in the lowest state that our search found in B3LYP, unlike the real metal) and O₂ molecules.", "Magnetism: antiferromagnetic, with no net moment. Spins are opposed in all of the Gd–Gd pairs at 3.87 Å and in all at 4.07 Å. The spins form alternating (110) layers, 2.3 Å apart. The pairs that O bridges at over 140° are Gd–O–Gd at 5.35 Å (154°), all parallel. The moments within atomic spheres, whose radii are about 0.4 of each atom's shortest bond and so grow with it, are Gd ±6.85 μB. r²SCAN searched the magnetic orders from 14 collinear starts, and its best with opposed spins was then relaxed in B3LYP, as were parallel spins. In B3LYP it lies 1.0 meV per Gd below them, which is too little to rank them. In r²SCAN itself, the best order with opposed spins lies 1.6 meV per Gd below parallel spins.", "r²SCAN had relaxed the crystal to 12.51 Å³ per atom.", "Band gap (B3LYP): 6.34 eV, direct, at Γ. On this structure r²SCAN's gap is 4.55 eV, and direct."]}, "run_times": {"this_calculation": ["r²SCAN single point, 10 runs (20 atoms, spin-polarised): from 9 s to 31 s (both of those: 24 k-points, light settings) on 4 vCPUs, summing to 2.8 min.", "r²SCAN single point, 14 runs (spin-polarised): from 9 s (40 atoms, 12 k-points, light settings) to 81 s (20 atoms, 150 k-points) on 16 vCPUs, summing to 4.8 min.", "r²SCAN relaxation (20 atoms, 36 k-points, spin-polarised, 6 steps): 14 s on 16 vCPUs (Intel Xeon).", "B3LYP single point, 2 runs (20 atoms, 18 k-points, spin-polarised): 60 to 65 s each on 16 vCPUs.", "PBEsol+U single point, 2 runs (20 atoms, 18 k-points, spin-polarised): 7 to 9 s each on 4 vCPUs (AMD EPYC).", "B3LYP single point, 2 runs (20 atoms, 18 k-points, spin-polarised): 1.8 to 3.3 min each on 16 vCPUs (AMD EPYC).", "B3LYP relaxation, 2 runs (20 atoms, 18 k-points, spin-polarised, 5 steps): 1.7 to 2.0 min each on 16 vCPUs (Intel Xeon).", "r²SCAN single point with band energies, 2 runs (20 atoms, 150 k-points, spin-polarised): 17 s (bands at 4 k-points) and 35 s (bands at 70 k-points) on 16 vCPUs (AMD EPYC).", "B3LYP single point with band energies (20 atoms, 24 k-points, bands at 1 k-point, spin-polarised): 89 s on 16 vCPUs (Intel Xeon).", "Together these used 5.1 vCPU-hours."]}}